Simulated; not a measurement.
{"formula": "K3ScP2", "space_group": "Ibam", "property": "refractive index and optical absorption", "method": {"name": "r²SCAN+rVV10 by independent particles, moved to HSE06's gap, without excitons, local fields, phonons or spin–orbit coupling", "program": "dft", "known_error": "In our tests on 54 crystals with direct gaps over 1.2 eV, it missed the refractive index measured below the gap by 3% on average, while Abbe numbers were about a quarter too high, and absorption near the edge was often only half the measured."}, "notes": ["The onsets share the error of HSE06's gap. In our tests on 150 semiconductors to which it gave 1 to 4 eV, HSE06 missed the measured gap by 0.3 eV on average, and was up to about 1 eV too narrow in ionic ones.", "The remaining notes are on the crystal's structure and ground state.", "The gap in r²SCAN+rVV10 is typically 20 to 30% too narrow, by our tests."], "caution": "Some of these results are doubtful; see the notes after them.", "structure": {"cell": {"a": 7.683, "b": 14.488, "c": 6.727}, "sites": [["K", "4a", 0, 0, 0.25], ["K", "8j", 0.2097, 0.3115, 0], ["Sc", "4b", 0.5, 0, 0.25], ["P", "8j", 0.1855, 0.5944, 0]], "relaxed_in": "r²SCAN+rVV10", "starting_structure": "a guess, made by putting other elements into another crystal's structure, and relaxing or resizing it with learned potentials"}, "values": {"refractive_index_at_long_wavelengths": 2.3, "electronic_permittivity": 5.3, "refractive_index_at_589_nm": 2.66, "refractive_index_at_589_nm_by_polarisation": {"along a": 2.56, "along b": 2.58, "along c": 2.84}, "birefringence_at_long_wavelengths": 0.144, "birefringence_at_589_nm": 0.278, "abbe_number": null, "onset_of_direct_absorption_at_1_per_μm_eV": 2.39, "onset_above_band_gap_eV": 0.54, "onset_of_direct_absorption_at_10_per_μm_eV": 2.65, "direct_absorption_at_589_nm_per_μm": 0.011, "efficiency_of_an_ideal_solar_cell_0.5_μm_thick_by_direct_absorption_percent": 11.5}, "ground_state": {"method": "r²SCAN+rVV10", "program": "dft", "energy_above_hull_meV_per_atom": 0, "magnetic_order": "none"}, "notes_on_the_results": {"notes": ["Every transition is moved up by 0.36 eV, which makes the least direct gap 1.86 eV, as in HSE06. That is also its band gap.", "The transition across r²SCAN+rVV10's least direct gap, at Γ, is forbidden or nearly so: its Kane energy 2|p|²/m is under 0.01 eV. The first transition at that point whose mean Kane energy is 1 eV or more lies 0.54 eV higher.", "Direct absorption that is under 1 per μm, but can still matter in a thick piece, begins at the least direct gap of 1.86 eV.", "Some polarisation reaches 1 per μm at 2.38 eV, and at 2.52 eV all of them do, a spread of 0.14 eV. By axis, it is first reached at 2.52 eV along a, 2.51 eV along b and 2.38 eV along c.", "Up to 9 eV, the mean ε₂, smoothed by 0.1 eV, has peaks of 6.7 at 3.3 eV, 8.1 at 4.2 eV and 3.4 at 6.8 eV.", "Light of 589 nm lies above the direct gap, so the index there is the real part of a complex one, which we haven't tested and which can change fast with the wavelength. The mean index rises by 0.5647 from 656 to 486 nm, for an Abbe number of 3.0, which doesn't count, since the crystal absorbs at or near those wavelengths.", "Sunlight (AM1.5G) offers 18.1 mA/cm² above the band gap of 1.86 eV, of which a film 500 nm thick on a mirror, with no reflection at its front, absorbs 8.1. With only the radiative loss of a perfect absorber with that gap, a film's efficiency would be 11.5%."]}, "run_times": {"this_property": ["HSE06 single point with band energies (12 atoms, 48 k-points, bands at 3 k-points): 17 s on 16 vCPUs (AMD EPYC).", "r²SCAN+rVV10 single point with independent-particle optics (12 atoms, 48 k-points, 124 bands, k·p interpolation between the k-points): 53 s on 4 vCPUs (AMD EPYC).", "r²SCAN+rVV10 single point with independent-particle optics (12 atoms, 48 k-points, 1 k-point for the optics, 30 empty bands): 30 s on 4 vCPUs (AMD EPYC).", "Together these used 10 vCPU-minutes."]}}